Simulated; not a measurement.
{"formula": "Na3GdBr6", "space_group": "P2_1/c", "property": "phonon spectrum", "method": {"name": "harmonic phonons by finite displacements in r²SCAN+rVV10", "program": "The DFT code for the forces and phonopy 4.13 for the interpolation, with our own scripts for the force constants and sums", "known_error": "In our tests of r²SCAN on magnetic insulators, mostly with a U, the highest optical frequency at Γ, without any longitudinal shift, was typically 1% from the measured one and at worst 35% (17 crystals), and the entropy, which lacks the spins' part, up to 22% too low (4)."}, "notes": ["The force constants are from frozen waves at 8 distinct wavevectors, on a superlattice that is at least 14 Å across.", "The LO–TO splitting is from Born charges and ε∞ found by perturbation theory with PBEsol, on the crystal as relaxed in PBEsol, so the longitudinal modes and the highest frequency are less sure than the rest.", "The optical frequencies at Γ are without the shift of the longitudinal modes.", "The sums over the modes are given whether or not the crystal survives to each temperature, and leave out anharmonicity, thermal expansion and the spins' part.", "An instability between the calculated wavevectors could be missed, as could a weak one to a uniform strain.", "The Debye temperature is that of a Debye spectrum with the same mean frequency, and can lie far from the usual one, which rests on the sound waves.", "The dispersion's lines are in the reciprocal axes of the conventional cell, and run from Γ up to the wave that doubles the primitive cell. A point with * is interpolated, which is least sure for the lowest branches, and can make a real mode imaginary. At ζ = 0 the longitudinal modes have their shift for that direction.", "Wavevectors q are in the reciprocal axes of the conventional cell.", "The remaining notes are on the crystal's structure and ground state.", "The gap of a halide in r²SCAN+rVV10 is typically 25 to 35% too narrow, by our tests.", "r²SCAN+rVV10 can choose the wrong magnetic order, or give one to a crystal that really has none."], "caution": "The crystal's structure or ground state is in some doubt; see the notes after the results.", "values": {"has_imaginary_modes": false, "highest_frequency_cm-1": 222, "optical_frequencies_at_gamma_cm-1": [18, 23, 38, 41, 44, 46, 50, 51, 51, 58, 59, 60, 61, 64, 64, 67, 69, 70, 74, 74, 76, 78, 82, 85, 87, 92, 94, 96, 99, 102, 111, 112, 113, 116, 118, 130, 131, 133, 138, 142, 147, 147, 151, 152, 158, 159, 164, 165, 168, 169, 176, 179, 180, 185, 187, 188, 191], "highest_longitudinal_frequency_at_gamma_cm-1": 222, "frequencies_at_zone_boundary_cm-1": {"q = (0, 0, 1/2)": [19, 19, 21, 21, 35, 35, 37, 37, 46, 46, 55, 55, 57, 57, 58, 58, 66, 66, 70, 70, 74, 74, 76, 76, 82, 82, 88, 88, 89, 89, 99, 99, 112, 112, 115, 115, 117, 117, 124, 124, 139, 139, 142, 142, 153, 153, 154, 154, 168, 168, 170, 170, 177, 177, 184, 184, 188, 188, 191, 191], "q = (0, 1/2, 0)": [21, 21, 31, 31, 36, 36, 41, 41, 49, 49, 51, 51, 54, 54, 59, 59, 62, 62, 66, 66, 75, 75, 83, 83, 84, 84, 89, 89, 90, 90, 97, 97, 105, 105, 113, 113, 116, 116, 131, 131, 135, 135, 140, 140, 149, 149, 151, 151, 157, 157, 168, 168, 172, 172, 185, 185, 190, 190, 211, 211], "q = (1/2, 1/2, 1/2)": [21, 21, 31, 31, 36, 36, 42, 42, 48, 48, 52, 52, 54, 54, 58, 58, 61, 61, 67, 67, 67, 67, 72, 72, 74, 74, 84, 84, 95, 95, 102, 102, 106, 106, 115, 115, 118, 118, 133, 133, 134, 134, 145, 145, 147, 147, 161, 161, 168, 168, 172, 172, 176, 176, 182, 182, 187, 187, 190, 190], "q = (1/2, 0, 1/2)": [24, 24, 32, 32, 34, 34, 39, 39, 44, 44, 50, 50, 51, 51, 57, 57, 65, 65, 72, 72, 76, 76, 79, 79, 81, 81, 89, 89, 90, 90, 96, 96, 106, 106, 116, 116, 119, 119, 132, 132, 137, 137, 139, 139, 150, 150, 151, 151, 153, 153, 166, 166, 176, 176, 186, 186, 190, 190, 205, 205], "q = (1/2, 0, 0)": [27, 27, 32, 33, 33, 34, 40, 41, 42, 45, 49, 50, 52, 53, 62, 63, 66, 66, 68, 73, 73, 76, 79, 79, 81, 82, 87, 88, 88, 93, 94, 97, 105, 110, 116, 118, 118, 121, 123, 128, 133, 137, 143, 144, 148, 148, 154, 155, 157, 162, 162, 164, 166, 176, 186, 187, 193, 196, 202, 203], "q = (0, 1/2, 1/2)": [27, 27, 30, 30, 34, 34, 42, 42, 47, 47, 51, 51, 53, 53, 64, 64, 66, 66, 68, 68, 77, 77, 78, 78, 84, 84, 88, 88, 97, 97, 101, 101, 102, 102, 112, 112, 117, 117, 125, 125, 136, 136, 141, 141, 146, 146, 153, 153, 162, 162, 164, 164, 168, 168, 185, 185, 199, 199, 206, 206], "q = (1/2, 1/2, 0)": [31, 31, 36, 36, 38, 38, 42, 42, 46, 46, 50, 50, 51, 51, 56, 56, 62, 62, 64, 64, 67, 67, 74, 74, 79, 79, 89, 89, 94, 94, 99, 99, 106, 106, 116, 116, 118, 118, 128, 128, 138, 138, 144, 144, 148, 148, 152, 152, 171, 171, 174, 174, 177, 177, 184, 184, 188, 188, 189, 189]}, "dispersion_cm-1": {"(ζ, 0, 0)": {"ζ = 0": [0, 0, 0, 21, 23, 38, 41, 44, 45, 50, 51, 51, 58, 59, 60, 61, 64, 67, 68, 69, 70, 74, 74, 76, 78, 82, 87, 87, 92, 94, 96, 102, 103, 111, 112, 113, 118, 123, 131, 131, 133, 138, 142, 147, 151, 152, 156, 158, 159, 164, 168, 169, 176, 177, 180, 180, 185, 188, 191, 211], "ζ = 1/4*": [21, 21, 24, 27, 34, 37, 38, 40, 44, 47, 49, 49, 55, 57, 57, 63, 63, 64, 67, 71, 74, 74, 77, 80, 81, 84, 85, 86, 92, 92, 94, 100, 105, 111, 115, 115, 117, 121, 128, 129, 136, 137, 141, 144, 150, 151, 154, 157, 158, 160, 163, 167, 176, 176, 185, 185, 187, 189, 196, 208], "ζ = 1/2": [27, 27, 32, 33, 33, 34, 40, 41, 42, 45, 49, 50, 52, 53, 62, 63, 66, 66, 68, 73, 73, 76, 79, 79, 81, 82, 87, 88, 88, 93, 94, 97, 105, 110, 116, 118, 118, 121, 123, 128, 133, 137, 143, 144, 148, 148, 154, 155, 157, 162, 162, 164, 166, 176, 186, 187, 193, 196, 202, 203]}, "(0, ζ, 0)": {"ζ = 0": [0, 0, 0, 18, 24, 38, 41, 44, 46, 50, 51, 54, 58, 59, 60, 61, 64, 64, 67, 69, 70, 74, 74, 76, 79, 82, 85, 87, 92, 94, 96, 99, 102, 111, 113, 115, 116, 118, 130, 133, 133, 138, 142, 147, 151, 152, 154, 158, 159, 165, 168, 169, 172, 179, 179, 180, 187, 187, 191, 222], "ζ = 1/4*": [15, 19, 26, 30, 32, 34, 40, 42, 43, 47, 51, 53, 54, 56, 58, 60, 62, 64, 66, 68, 74, 77, 78, 81, 82, 83, 83, 89, 91, 94, 97, 98, 102, 111, 112, 114, 115, 118, 130, 131, 134, 138, 139, 145, 148, 150, 155, 156, 159, 159, 165, 166, 174, 177, 182, 184, 187, 189, 200, 219], "ζ = 1/2": [21, 21, 31, 31, 36, 36, 41, 41, 49, 49, 51, 51, 54, 54, 59, 59, 62, 62, 66, 66, 75, 75, 83, 83, 84, 84, 89, 89, 90, 90, 97, 97, 105, 105, 113, 113, 116, 116, 131, 131, 135, 135, 140, 140, 149, 149, 151, 151, 157, 157, 168, 168, 172, 172, 185, 185, 190, 190, 211, 211]}, "(0, 0, ζ)": {"ζ = 0": [0, 0, 0, 23, 29, 38, 41, 44, 45, 51, 51, 52, 58, 60, 60, 61, 64, 64, 69, 69, 70, 74, 74, 78, 78, 82, 85, 87, 92, 94, 96, 102, 111, 112, 113, 115, 117, 118, 131, 132, 133, 138, 142, 147, 151, 152, 154, 158, 164, 165, 168, 169, 176, 177, 180, 185, 187, 188, 191, 196], "ζ = 1/4*": [10, 11, 22, 24, 27, 36, 38, 42, 46, 50, 53, 53, 58, 58, 60, 60, 62, 66, 67, 68, 74, 75, 75, 77, 82, 82, 85, 86, 91, 92, 97, 101, 111, 112, 114, 115, 117, 118, 126, 128, 137, 139, 141, 145, 152, 153, 154, 156, 166, 166, 169, 170, 177, 178, 179, 186, 187, 188, 189, 195], "ζ = 1/2": [19, 19, 21, 21, 35, 35, 37, 37, 46, 46, 55, 55, 57, 57, 58, 58, 66, 66, 70, 70, 74, 74, 76, 76, 82, 82, 88, 88, 89, 89, 99, 99, 112, 112, 115, 115, 117, 117, 124, 124, 139, 139, 142, 142, 153, 153, 154, 154, 168, 168, 170, 170, 177, 177, 184, 184, 188, 188, 191, 191]}}, "density_of_states": {"bin_width_cm-1": 20, "percent_of_modes": [1, 11, 15, 14, 12, 11, 7, 11, 9, 8, 2]}, "mean_frequency_cm-1": 104, "mean_frequency_by_element_cm-1": {"Na": 127, "Gd": 107, "Br": 91}, "debye_temperature_of_the_mean_frequency_K": 199, "widest_gap_cm-1": 0, "zero_point_energy_meV_per_atom": 19.3, "vibrational_free_energy_meV_per_atom": {"50 K": 17, "100 K": 9, "200 K": -22, "298 K": -64, "600 K": -239, "1000 K": -531}, "vibrational_entropy_J_per_K_mol_atoms": {"50 K": 9.6, "100 K": 21.4, "200 K": 36.8, "298 K": 46.4, "600 K": 63.6, "1000 K": 76.3}, "isochoric_heat_capacity_J_per_K_mol_atoms": {"50 K": 13.3, "100 K": 20.3, "200 K": 23.6, "298 K": 24.3, "600 K": 24.8, "1000 K": 24.9}, "isochoric_specific_heat_at_298_K_J_per_g_K": 0.345, "mean_on_site_force_constant_N_per_m": {"Na": 25, "Gd": 143, "Br": 50}, "rms_displacement_along_one_axis_at_298_K_Å": {"Na": 0.209, "Gd": 0.134, "Br": 0.174}, "rms_displacement_along_one_axis_at_0_K_Å": {"Na": 0.085, "Gd": 0.041, "Br": 0.057}, "rms_displacement_by_axis_at_298_K_Å": {"Na": {"a": 0.202, "b": 0.168, "c": 0.241}, "Gd": {"a": 0.14, "b": 0.128, "c": 0.14}, "Br": {"a": 0.174, "b": 0.164, "c": 0.181}}}, "structure": {"cell": {"a": 7.068, "b": 7.68, "c": 12.685, "beta": 122.8}, "sites": [["Na", "2a", 0, 0, 0], ["Na", "4e", 0.2037, 0.0966, 0.7426], ["Gd", "2d", 0.5, 0, 0.5], ["Br", "4e", 0.1029, 0.1793, 0.4282], ["Br", "4e", 0.2555, 0.6862, 0.4219], ["Br", "4e", 0.4072, 0.0593, 0.2558]], "relaxed_in": "r²SCAN+rVV10", "starting_structure": "a calculated one from the Materials Project"}, "ground_state": {"method": "r²SCAN+rVV10", "program": "dft", "energy_above_hull_meV_per_atom": 19, "magnetic_order": "ferromagnetic", "kind_of_order_is_decided_in_this_method": false}, "notes_on_the_results": {"notes": ["The zone's boundary is listed only where a wave doubles the cell. The softest mode there has 70% of its kinetic energy on Br and 22% on Gd, and moves the atoms mostly along a. Br moves furthest.", "The spectrum has no gap wider than 6 cm⁻¹.", "The forces are those of its calculated ferromagnetic order at 0 K.", "The remaining notes are on the crystal's structure and ground state.", "The magnetic order is undecided, since the lowest states are too close to rank with confidence. The spins lie 7.1 Å or more apart and hardly couple, so they would be paramagnetic at all but the lowest temperatures.", "The gap depends on the order: in r²SCAN+rVV10 and on the same k-points, another state, with opposed spins and no net moment, has a gap that is 0.05 eV wider."]}, "run_times": {"this_property": ["r²SCAN+rVV10 single point, 146 runs (spin-polarised): from 15 s (20 atoms, 32 k-points) to 70 s (40 atoms, 16 k-points) on 16 vCPUs (AMD EPYC), summing to 1.7 h.", "PBEsol single point (20 atoms, 24 k-points, spin-polarised): 22 s on 4 vCPUs (AMD EPYC).", "PBEsol single point (20 atoms, 72 k-points, spin-polarised): 14 s on 16 vCPUs (AMD EPYC).", "PBEsol relaxation (20 atoms, 24 k-points, spin-polarised, 5 steps): 11 s on 16 vCPUs (AMD EPYC).", "PBEsol single point with band energies, 2 runs (20 atoms, 72 k-points, spin-polarised): 18 s (bands at 25 k-points) and 29 s (bands at 54 k-points) on 16 vCPUs (AMD EPYC).", "PBEsol DFPT permittivity and Born charges with their ground state (20 atoms, 24 k-points, further k-points of its own for the field's response, spin-polarised): 74 s on 16 vCPUs (AMD EPYC).", "phonopy, phonon spectrum and thermal properties from given force constants (20 atoms): 4 s on 4 vCPUs (AMD EPYC).", "phonopy, phonon density of states from given force constants (20 atoms): 3 s on 4 vCPUs (AMD EPYC).", "phonopy, phonon dispersion from given force constants (20 atoms): 2 s on 4 vCPUs (AMD EPYC).", "Together these used 27 vCPU-hours."]}}